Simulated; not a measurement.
{"formula": "Sc4PdAu3", "space_group": "Pmmm", "property": "relaxed structure and formation energy", "method": {"name": "r²SCAN", "program": "our DFT code", "known_error": "On alloys and other crystals with few anions or none in our tests, it missed measured formation enthalpies by 0.05 eV per atom and volumes by 1.5% on average. Its competing phases and elements may have used any of our builds. Put on one zero, their energies agreed within 0.13 meV per atom in nine of ten, but about one magnetic run in fifty ended in another state."}, "notes": ["A learned potential took the relaxation's first steps, and DFT finished it. No distortion of lower symmetry was looked for, except any that an order of spins or orbitals brings, so the crystal may be unstable against one.", "The values with spin–orbit coupling rest on a further run, with no atom moved. All the others leave it out. In our tests on six compounds, our DFT code and VASP differed by 0.01 eV per atom on average in the coupling's effect on the formation energy.", "The hull is built from a list of measured and predicted phases of these elements, in the same method. Most of those were relaxed by a learned potential and then loosely by DFT, which in a few left the potential's cell as it was.", "In our tests the cohesive energies of 22 transition metals missed by 0.4 eV per atom on average, and a compound carries its elements' errors in proportion.", "The states at the Fermi level are averaged over about 0.1 eV.", "A label such as Sc1 counts that element's sites, in the structure's order.", "The formation energy is relative to hcp Sc (ferromagnetic in r²SCAN, unlike the real metal; the moments lower that metal by about 40 meV per Sc atom), fcc Pd (ferromagnetic in r²SCAN, unlike the real metal; the moments lower that metal by about 10 meV per Pd atom) and fcc Au.", "Our list of phases has no other structure of this formula, so none was compared."], "values": {"formation_energy_eV_per_atom": -0.865, "energy_above_hull_meV_per_atom": 7, "cohesive_energy_eV_per_atom": 4.68, "band_gap_eV": 0.0, "states_at_fermi_level_per_eV_per_atom": 0.62, "unenhanced_sommerfeld_coefficient_mJ_per_K2_per_mol_of_atoms": 1.46, "density_g_per_cm3": 9.58, "volume_Å3_per_atom": 19.01, "magnetic_order": "none", "formation_energy_with_spin_orbit_eV_per_atom": -0.891, "band_gap_with_spin_orbit_eV": 0.0, "states_at_fermi_level_with_spin_orbit_per_eV_per_atom": 0.62, "dimensions_of_bonding": 3, "is_polar": false, "nearest_neighbours_Å": {"Sc–Pd": 2.87, "Sc–Au": 2.89}, "neighbours": {"Sc1": "4 Au at 2.89 Å, 4 Pd at 2.91 Å and 6 Sc (4 at 3.32 and 2 at 3.37 Å)", "Sc2": "8 Au (4 at 2.91 and 4 at 2.93 Å) and 6 Sc (2 at 3.37 and 4 at 3.40 Å)", "Sc3": "2 Pd at 2.87 Å, 6 Au (4 at 2.91 and 2 at 2.95 Å) and 6 Sc (2 at 3.32, 2 at 3.37 and 2 at 3.40 Å)", "Pd": "8 Sc (4 at 2.87 and 4 at 2.91 Å), 4 Au at 3.34 Å and 2 Pd at 3.37 Å", "Au1": "8 Sc (4 at 2.91 and 4 at 2.95 Å) and 6 Au (2 at 3.37 and 4 at 3.38 Å)", "Au2": "8 Sc (2 at 2.89, 4 at 2.91 and 2 at 2.93 Å), 2 Pd at 3.34 Å and 4 Au (2 at 3.37 and 2 at 3.38 Å)"}, "lowest_mixture_of_other_formulas": [{"formula": "ScAu", "space_group": "Cmcm", "share_of_atoms": 0.75, "formation_energy_eV_per_atom": -0.86, "structure_is_by_analogy": true}, {"formula": "ScPd", "space_group": "Pm-3m", "share_of_atoms": 0.25, "formation_energy_eV_per_atom": -0.908, "structure_is_from": "the Materials Project"}], "energy_above_that_mixture_meV_per_atom": 7}, "structure": {"cell": {"a": 3.369, "b": 4.755, "c": 9.491}, "sites": [["Sc", "1a", 0, 0, 0], ["Sc", "1c", 0, 0, 0.5], ["Sc", "2r", 0, 0.5, 0.2446], ["Pd", "1f", 0.5, 0.5, 0], ["Au", "1h", 0.5, 0.5, 0.5], ["Au", "2s", 0.5, 0, 0.247]], "relaxed_in": "r²SCAN", "before_relaxation": {"source": "a calculated one from the Alexandria database", "space_group": "Pmmm", "cell": {"a": 3.392, "b": 4.783, "c": 9.542}, "sites": [["Sc", "1a", 0, 0, 0], ["Sc", "1c", 0, 0, 0.5], ["Sc", "2r", 0, 0.5, 0.2442], ["Pd", "1f", 0.5, 0.5, 0], ["Au", "1h", 0.5, 0.5, 0.5], ["Au", "2s", 0.5, 0, 0.2475]]}}, "notes_on_the_results": {"notes": ["The ScAu in the mixture lies 5 meV per atom below a measured form, which is in space group Pm-3m (COD 1510291).", "The relaxed crystal is itself among the listed phases, one from Alexandria.", "No lower state came from starting with parallel or opposed spins."]}, "run_times": {"relaxation_and_ground_state": ["The learned potential PET-MAD, first guess at the structure, which DFT may not use (8 atoms): 15 s on 4 vCPUs (AMD EPYC).", "Our DFT code, r²SCAN single point, 11 runs (8 atoms): from 8 s (216 k-points, light settings) to 24 s (576 k-points) on 4 vCPUs (AMD EPYC), summing to 3.0 min.", "Our DFT code, r²SCAN single point, 2 runs (16 atoms, 108 k-points, spin-polarised, light settings): 11 to 13 s each on 16 vCPUs (AMD EPYC).", "Our DFT code, r²SCAN relaxation, 2 runs (8 atoms): 10 s (240 k-points, 5 steps) and 13 s (576 k-points, 4 steps) on 16 vCPUs (AMD EPYC).", "Our DFT code, r²SCAN single point with band energies (8 atoms, 288 k-points, bands at 261 k-points): 10 s on 16 vCPUs (AMD EPYC).", "Our DFT code, r²SCAN single point with density of states (8 atoms, 150 k-points, 1,200-point k-mesh for the density of states): 10 s on 16 vCPUs (AMD EPYC).", "Our DFT code, r²SCAN+SOC single point with density of states (8 atoms, 150 k-points, 1,200-point k-mesh for the density of states): 27 s on 16 vCPUs (AMD EPYC).", "Together these used 38 vCPU-minutes."]}}